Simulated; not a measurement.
{"formula": "MgMo2O4", "space_group": "Fd-3m", "property": "band gap and magnetic moments under pressure", "method": {"name": "r²SCAN+U (U = 2.7 eV on Mo), from cells of slightly less and more volume with the shape and atoms relaxed, at 0 K", "program": "dft", "known_error": "In our tests of r²SCAN on nine mostly stiff crystals without moments, the gap's dE/d ln V was on average 1.0 eV from the measured one and its dE/dP 7 meV per GPa, though a soft crystal's error per GPa can be many times that, and those tests say nothing of a magnet's slopes."}, "notes": ["The remaining notes are on the crystal's structure and ground state.", "The gap in r²SCAN+U may be too narrow, but a U on Mo or W can also open a gap in a crystal that is really a metal.", "r²SCAN+U can choose the wrong magnetic order, or give one to a crystal that really has none."], "caution": "Some of these results are doubtful; see the notes after them.", "values": {"gap_slope_with_pressure_meV_per_GPa": 20.3, "gap_slope_with_log_volume_eV": -3.19, "least_direct_gap_slope_with_log_volume_eV": null, "log_moment_slope_with_log_volume": 0.37, "hydrostatic_bulk_modulus_GPa": 158}, "structure": {"origin_choice": 2, "cell": {"a": 8.783}, "sites": [["Mg", "8a", 0.125, 0.125, 0.125], ["Mo", "16d", 0.5, 0.5, 0.5], ["O", "32e", 0.2558, 0.2558, 0.2558]], "relaxed_in": "r²SCAN+U (U = 2.7 eV on Mo)", "starting_structure": "a calculated one from the Materials Project"}, "ground_state": {"method": "r²SCAN+U", "program": "dft", "energy_above_hull_meV_per_atom": 0, "band_gap_eV": 3.2, "magnetic_order": "antiferromagnetic"}, "notes_on_the_results": {"notes": ["With 2% less and more volume (steps of 0.02 in ln V), and the shape and atoms relaxed, in the same magnetic order, the pressure changes by +3.29 and −3.01 GPa, which is a bulk modulus of 158 GPa.", "The r²SCAN+U gap changes by +60 meV when squeezed and by −68 meV when stretched, so dE/d ln V is −3.19 eV and dE/dP is 20.3 meV per GPa.", "The least direct gap changes by −63 meV when squeezed and by −68 meV when stretched. Those make no single slope. The squeezed side alone gives a dE/d ln V of 3.15 eV and the stretched side −3.41, and neither counts as a result.", "The integral of the spin density's size, which is 0.80 μB per atom, changes by −0.76% when squeezed and by +0.73% when stretched, so d ln m/d ln V is 0.37.", "The remaining notes are on the crystal's structure and ground state.", "In its magnetic order, a distortion strains the crystal by up to 0.9% and shifts atoms by up to 0.04 Å, which is averaged out in the structure that is given.", "A U works against bonds between atoms of Mo or W, and favours moments in their place: in our tests with r²SCAN, it removed the pairs of MoO₂'s measured structure, and took the real La₂Mo₂O₇ from 9 to 67 meV per atom above the hull. Here such atoms have moments and lie near enough to bond, so those moments, the structure and any gap may be false, and the crystal may seem more stable than it is."]}, "run_times": {"this_property": ["r²SCAN+U relaxation in a fixed cell, 5 runs (28 atoms, 108 k-points, spin-polarised): from 33 s (2 steps) to 88 s (4 steps) on 16 vCPUs (AMD EPYC), summing to 4.9 min.", "r²SCAN+U single point with band energies, 3 runs (28 atoms, 108 k-points, bands at 15 k-points, spin-polarised): 24 to 92 s each on 16 vCPUs, summing to 2.4 min.", "Together these used 1.9 vCPU-hours."]}}